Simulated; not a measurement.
{"material": "amorphous Hf₅₅Ta₃₄Y₁₁ oxide", "family": "amorphous high-κ oxides", "design": {"base": "Hf", "second": "Ta", "second_percent": 34, "third": "Y", "third_percent": 11, "fourth": null, "fourth_percent": 0, "nitrogen": 0}, "nominal_atomic_percent": {"Hf": 17.66, "O": 67.9, "Ta": 10.91, "Y": 3.53}, "method": "One cell of this glass, which learned potentials quenched from the melt and DFT then relaxed. One cell's values scatter about the glass's. Springs kept the hot anions from pairing. So fast a quench leaves more disorder than a real glass has, and the composition may really crystallise or unmix. VASP then calculated the cells in r²SCAN+rVV10 at one k-point, without spin. A learned potential proposes how the ions follow a strain or a field, and directions in which it slides are pinned. That can leave one cell's modulus a fifth too high. The moduli are Voigt's averages, an upper bound. Neighbours are counted within 1.32 times the cation's usual distance to its three nearest anions, and their means are over the cations. The mean bond length averages each kind of bond's median. The formation energy is from the elements' crystals and molecules, with no correction. The electrons' responses are plain r²SCAN's. The spectrum is of independent electrons on a finer mesh, with the empty bands raised by HSE06's shift. Tauc's line is fitted where α is 30,000 to 200,000 per cm, and no gap is given where it ends well below the cells' lowest transitions. The index is at 633 nm, from ε∞ in a finite field, with that spectrum's dispersion.", "check_against_measurements": {"summary": "Against measurements on dense films and bulk glasses of oxides and oxynitrides, this method's mean error, and its root-mean-square error in a change, were: density 1% low and 5% (45 cases); Young's modulus 18% low and 21% (29 cases); index 1% high and 3% (34 cases); dielectric constant κ 3% low and 37% (76 cases); Tauc gap 13% low and 23% (31 cases, and 1 with no value). Over amorphous materials of all sorts, they were 1% high and 2% for 50 bond lengths, and 1% high and 13% for 53 coordination numbers. No formation energy or thermal conductivity was compared.", "properties": {"density": {"bar": "met", "least_change_taken_as_resolved": "12%"}, "Young's modulus": {"bar": "missed, with an error in a change of 21% (23% among films), against a bar of 11% and 64% for predicting no change", "least_change_taken_as_resolved": "26%"}, "refractive index": {"bar": "missed, with an error in a change of 4.1% among films, against a bar of 3.5% and 19% for predicting no change", "least_change_taken_as_resolved": "7%"}, "dielectric constant κ": {"bar": "missed, with an error in a change of 37% (45% among films), against a bar of 15% and 90% for predicting no change", "least_change_taken_as_resolved": "57%"}, "Tauc gap": {"bar": "missed, with an error in a change of 23%, against a bar of 9% and 39% for predicting no change", "least_change_taken_as_resolved": "26%"}, "mean bond length": {"bar": "missed, with an error in a change of 2.7% among films, against a bar of 2% and 22% for predicting no change", "least_change_taken_as_resolved": "4%"}, "mean coordination number": {"bar": "missed, with an error in a change of 13% (15% among films), against a bar of 10% and 69% for predicting no change", "least_change_taken_as_resolved": "17%"}}}, "atoms_in_the_cell": {"Hf": 17, "O": 66, "Ta": 11, "Y": 3}, "density_g_per_cm3": 8.43, "youngs_modulus_gpa": 123.326, "mean_coordination": 6.29, "mean_bond_length_angstrom": 2.083, "formation_energy_ev_per_atom": -3.464, "static_dielectric_constant": 17.294, "refractive_index": 2.081, "tauc_gap_ev": 4.802, "bulk_modulus_gpa": 106.016, "shear_modulus_gpa": 47.211, "electronic_dielectric_constant": 4.184, "hse06_gap_between_levels_at_gamma_ev": 4.669, "failures": [], "structure_from_the_learned_potential": {"cubic_cell_side_angstrom": 10.809, "positions_angstrom": {"Hf": [[2.769, 2.883, 10.673], [2.793, 6.25, 4.047], [5.055, 3.55, 3.407], [7.815, 7.242, 7.098], [7.953, 10.694, 8.716], [9.96, 10.004, 2.204], [0.393, 4.912, 5.978], [10.494, 5.976, 1.966], [9.959, 2.244, 0.897], [1.862, 7.881, 7.276], [6.784, 3.378, 10.741], [10.051, 5.615, 9.5], [4.947, 5.873, 1.132], [0.126, 10.159, 9.839], [2.252, 10.014, 4.662], [7.615, 1.455, 3.135], [7.998, 7.852, 10.757]], "O": [[5.485, 0.046, 0.66], [10.683, 3.187, 4.85], [1.126, 1.075, 8.84], [7.409, 3.995, 8.883], [7.424, 0.827, 7.03], [4.047, 3.926, 5.173], [5.664, 1.703, 2.568], [3.516, 7.268, 0.425], [9.445, 9.131, 0.362], [9.71, 6.636, 6.364], [3.908, 4.71, 8.189], [10.549, 5.99, 4.18], [8.634, 7.001, 8.979], [8.555, 1.391, 5.0], [7.274, 9.252, 7.185], [1.639, 6.691, 2.397], [9.618, 9.695, 8.452], [9.732, 10.11, 4.682], [6.032, 6.971, 8.218], [8.129, 8.22, 5.182], [6.087, 4.283, 1.729], [1.551, 9.495, 8.503], [8.002, 2.462, 1.301], [8.943, 6.128, 0.601], [1.251, 8.87, 0.263], [6.194, 7.428, 0.71], [4.909, 2.716, 10.688], [1.216, 2.622, 1.148], [1.053, 0.258, 6.25], [9.796, 7.929, 2.804], [9.981, 1.885, 6.991], [3.053, 8.202, 3.898], [0.78, 8.468, 5.474], [1.165, 9.615, 2.878], [6.943, 9.323, 9.76], [9.792, 3.641, 10.147], [3.788, 0.082, 3.819], [3.751, 9.558, 1.662], [10.11, 4.333, 7.698], [6.761, 3.137, 4.358], [10.803, 0.394, 0.799], [10.022, 1.491, 2.931], [6.763, 1.452, 9.589], [1.825, 4.434, 3.846], [3.43, 1.337, 6.358], [0.59, 5.909, 0.139], [2.032, 6.186, 5.943], [3.335, 4.661, 0.528], [5.607, 3.241, 7.206], [5.735, 5.19, 10.156], [9.553, 1.28, 9.636], [3.495, 1.92, 8.751], [4.207, 10.316, 8.797], [6.58, 10.691, 4.416], [3.359, 7.415, 8.432], [3.052, 9.493, 6.49], [1.728, 3.561, 6.795], [0.733, 6.551, 8.387], [10.395, 3.996, 2.229], [1.411, 1.253, 4.079], [4.462, 5.623, 3.14], [8.104, 10.57, 2.283], [3.175, 0.935, 0.36], [7.124, 5.368, 6.658], [3.278, 2.501, 2.603], [1.415, 3.677, 9.393]], "Ta": [[3.617, 3.199, 6.84], [2.289, 8.448, 1.707], [4.965, 0.907, 9.932], [9.994, 7.776, 4.765], [4.138, 0.638, 2.087], [2.603, 0.238, 7.724], [10.553, 1.252, 5.206], [10.7, 2.631, 8.628], [7.842, 10.287, 5.586], [5.875, 5.014, 8.208], [1.168, 2.9, 3.079]], "Y": [[4.899, 8.343, 9.686], [2.451, 5.885, 9.7], [7.623, 3.013, 6.415]]}}, "structure_relaxed_by_dft": {"cubic_cell_side_angstrom": 10.773, "positions_angstrom": {"Hf": [[2.777, 2.876, 10.631], [2.785, 6.204, 4.057], [5.055, 3.549, 3.407], [7.768, 7.233, 7.051], [7.937, 10.676, 8.67], [9.962, 9.969, 2.175], [0.386, 4.877, 5.918], [10.426, 5.952, 1.963], [9.95, 2.236, 0.874], [1.834, 7.847, 7.26], [6.791, 3.39, 10.699], [9.972, 5.599, 9.458], [4.941, 5.856, 1.139], [0.127, 10.123, 9.79], [2.259, 9.972, 4.655], [7.598, 1.471, 3.108], [7.954, 7.847, 10.707]], "O": [[5.503, 0.042, 0.7], [10.604, 3.155, 4.836], [1.149, 1.081, 8.812], [7.412, 4.005, 8.828], [7.393, 0.844, 6.999], [4.023, 3.946, 5.162], [5.653, 1.72, 2.562], [3.492, 7.237, 0.449], [9.399, 9.134, 0.326], [9.675, 6.642, 6.345], [3.884, 4.693, 8.16], [10.46, 5.959, 4.166], [8.58, 7.004, 8.934], [8.531, 1.356, 4.965], [7.229, 9.237, 7.16], [1.612, 6.632, 2.415], [9.605, 9.674, 8.368], [9.704, 10.046, 4.674], [5.998, 6.96, 8.174], [8.067, 8.2, 5.145], [6.085, 4.271, 1.723], [1.58, 9.46, 8.51], [7.992, 2.46, 1.296], [8.869, 6.099, 0.584], [1.19, 8.807, 0.298], [6.159, 7.424, 0.701], [4.918, 2.71, 10.655], [1.229, 2.615, 1.145], [1.064, 0.228, 6.251], [9.761, 7.9, 2.77], [9.945, 1.848, 6.972], [3.05, 8.155, 3.86], [0.795, 8.42, 5.445], [1.164, 9.588, 2.887], [6.904, 9.316, 9.712], [9.756, 3.619, 10.099], [3.799, 0.079, 3.827], [3.715, 9.545, 1.633], [10.057, 4.321, 7.644], [6.77, 3.143, 4.343], [0.036, 0.399, 0.784], [10.032, 1.477, 2.917], [6.776, 1.461, 9.574], [1.763, 4.423, 3.914], [3.445, 1.318, 6.32], [0.546, 5.871, 0.148], [2.02, 6.149, 5.95], [3.343, 4.643, 0.533], [5.594, 3.226, 7.171], [5.721, 5.181, 10.116], [9.543, 1.268, 9.596], [3.505, 1.917, 8.714], [4.219, 10.283, 8.768], [6.507, 10.664, 4.383], [3.331, 7.37, 8.417], [3.055, 9.431, 6.474], [1.686, 3.484, 6.788], [0.691, 6.552, 8.383], [10.361, 3.97, 2.22], [1.421, 1.243, 4.096], [4.451, 5.596, 3.132], [8.104, 10.535, 2.303], [3.195, 0.934, 0.348], [7.08, 5.359, 6.599], [3.26, 2.505, 2.618], [1.415, 3.691, 9.368]], "Ta": [[3.604, 3.175, 6.827], [2.283, 8.389, 1.718], [4.982, 0.894, 9.923], [9.942, 7.774, 4.743], [4.13, 0.637, 2.095], [2.619, 0.228, 7.701], [10.517, 1.214, 5.199], [10.694, 2.636, 8.579], [7.78, 10.258, 5.546], [5.845, 5.005, 8.164], [1.161, 2.88, 3.078]], "Y": [[4.866, 8.311, 9.654], [2.404, 5.868, 9.697], [7.644, 3.032, 6.4]]}}, "run_times": ["melt and quench on the learned potential PET-MAD-S 1.6, 6 runs (96 to 100 atoms): 3,642 to 4,443 s each on 4 vCPUs (Intel Xeon).", "r²SCAN+rVV10 relaxation in VASP, 6 runs (96 to 100 atoms): 297 to 1,042 s each on 16 vCPUs (AMD EPYC, Intel Xeon).", "r²SCAN response to a field in VASP, 4 runs (96 to 100 atoms): 1,102 to 2,541 s each on 16 vCPUs (AMD EPYC, Intel Xeon).", "r²SCAN+rVV10 force constants in VASP, 4 runs (96 to 100 atoms): 473 to 845 s each on 16 vCPUs (AMD EPYC).", "r²SCAN+rVV10 elastic constants in VASP, 6 runs (96 to 100 atoms): 691 to 1,638 s each on 16 vCPUs (AMD EPYC, Intel Xeon).", "HSE06 levels in VASP, 4 runs (96 to 100 atoms): 211 to 488 s each on 16 vCPUs (AMD EPYC, Intel Xeon).", "r²SCAN optical spectrum in VASP, 4 runs (96 to 100 atoms): 559 to 860 s each on 16 vCPUs (AMD EPYC, Intel Xeon)."]}